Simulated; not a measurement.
{"formula": "Ca2PtAl4Ge2", "space_group": "I4/mmm", "property": "optical response and colour of a metal", "method": {"name": "r²SCAN", "program": "dft", "known_error": "In our tests on 21 metals, its reflectance near 633 nm missed the measured one by 4 percentage points in the median, but by 19 to 28 in copper, TiN and AuAl₂, and in an earlier test by 38 in VN."}, "notes": ["The spectrum is that of independent particles, without local fields or spin–orbit coupling. The free electrons' damping isn't calculated, but taken as 0.1 eV. The transitions between bands are smeared by 0.1 eV, and their lifetimes, which would smooth peaks and dips, are left out.", "A reflectance is a flat surface's at normal incidence, and the colour is that of its mirror reflection in daylight. They and ε are means over polarisations. The film is free-standing and has that mean ε, and the sunlight is AM1.5G. The sphere is far smaller than the wavelength, and a value for a range is a mean over photon energy.", "The lowest plasmon is taken as the first energy at which ε₁ rises through zero with an ε₂ under 2, or under 5 if that zero is sharp. The strongest peak of energy loss can lie far higher. Over 8 eV ε₁ often grazes zero, so the plasmon can be many eV wide, and another zero could have counted. Its energy hasn't been tested against measurement."], "structure": {"cell": {"a": 4.245, "c": 19.912}, "sites": [["Ca", "4e", 0, 0, 0.1871], ["Pt", "2a", 0, 0, 0], ["Al", "8g", 0, 0.5, 0.0689], ["Ge", "4e", 0, 0, 0.3453]], "relaxed_in": "r²SCAN", "starting_structure": "a calculated one, made by putting other elements into a structure from the Materials Project or the Crystallography Open Database and relaxing it with the learned potential PET-OMat"}, "values": {"unscreened_plasma_energy_of_free_electrons_eV": 1.66, "least_unscreened_plasma_energy_over_polarisations_eV": 1.02, "polarisation_of_plasmon_and_onset": "across c", "lowest_plasmon_eV": 15.21, "interband_onset_eV": null, "reflectance_percent": {"450 nm": 54, "550 nm": 48, "633 nm": 45, "650 nm": 44}, "permittivity_at_633_nm": {"ε1": 19, "ε2": 14}, "interband_ε2": {"0.5 eV": 24, "0.75 eV": 16, "1 eV": 12, "1.25 eV": 7.7, "1.5 eV": 7.2, "2 eV": 15, "3 eV": 19, "5 eV": 9.3}, "colour_CIELAB": {"L*": 75, "a*": -1, "b*": -4, "C*": 4}, "sunlight_absorbed_by_an_opaque_piece_percent": 55, "daylight_through_a_10_nm_film_percent": 21, "width_of_hyperbolic_range_eV": 0.0, "absorption_of_a_small_sphere_in_water_um2_per_um3": {"400 to 700 nm": 8.3, "700 to 1350 nm": 4.1}, "mean_interband_ε2_from_800_to_2500_nm": 12}, "ground_state": {"method": "r²SCAN", "program": "dft", "energy_above_hull_meV_per_atom": 0, "magnetic_order": "none"}, "notes_on_the_results": {"notes": ["The free electrons' plasma energy is 1.66 eV (1.9 across c and 1.0 along c). The plasmon is given for light polarised across c, where the crystal conducts best. That polarisation's ε₁ first rises through zero at 0.64 eV, but with an ε₂ of 23 that is too damped to count as a plasmon. The lowest zero that is sharp, or has little loss, is the plasmon at 15.21 eV.", "Up to 8 eV, the mean ε₂ of the transitions between bands has a local peak of 24 at 2.7 eV. For light polarised across c, the ε₂ of the transitions between bands is already over 1 at 0.3 eV, the lowest energy that is looked at, so no onset is given. A clear window, in which it stays under 1 just above the plasmon, is looked for only where the plasmon lies under 5 eV.", "At 633 nm, by axis, ε is 16 + 11i across c and 25 + 22i along c. Depending on the polarisation, it reflects 41% across c and 52% along c, a contrast of 11 points.", "Between 0.5 and 5 eV, a small sphere of it in water absorbs with its most prominent peak at 1.22 eV, where its cross-section for each volume is 5.2 μm² per μm³ and ε is 4.8 + 11i for the polarisation that absorbs most. By 5 eV that cross-section has risen further, to 53. The sphere's plasmon needs ε₁ near −3.5 and a small ε₂.", "From 3.94 eV to 4.35 eV, ε₁ is negative for one polarisation and positive for another, and that is the widest of several such stretches. But to count as hyperbolic it has to be larger in size than ε₂ in both, and no such range is 0.05 eV wide. Within that stretch it comes nearest at 4.08 eV, where ε is −2.8 + 15i across c and 0.92 + 13i along c."]}, "run_times": {"this_property": ["r²SCAN single point with independent-particle optics (9 atoms, 400 k-points, 67 empty bands): 11 min on 4 vCPUs (AMD EPYC)."]}}